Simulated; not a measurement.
{"formula": "C8H11NO3S2", "space_group": "P-1", "property": "band gap", "method": {"name": "HSE06, without phonons or spin–orbit coupling, but for the values that name the coupling", "program": "dft", "known_error": ""}, "notes": ["Coordinates of k are in the reciprocal axes of the conventional cell."], "structure": {"cell": {"a": 7.669, "b": 8.341, "c": 9.273, "alpha": 113.59, "beta": 92.4, "gamma": 110.22}, "sites": [["C", "2i", 0.0034, 0.4153, 0.1364], ["C", "2i", 0.0215, 0.7426, 0.9985], ["C", "2i", 0.1997, 0.8859, 0.1155], ["C", "2i", 0.1987, 0.1729, 0.6467], ["C", "2i", 0.2737, 0.2879, 0.455], ["C", "2i", 0.2759, 0.1071, 0.756], ["C", "2i", 0.3062, 0.3659, 0.1043], ["C", "2i", 0.3002, 0.9217, 0.6677], ["H", "2i", 0.1015, 0.5283, 0.8213], ["H", "2i", 0.1378, 0.1949, 0.3706], ["H", "2i", 0.1884, 0.8998, 0.2363], ["H", "2i", 0.1649, 0.8062, 0.5946], ["H", "2i", 0.2326, 0.0248, 0.117], ["H", "2i", 0.2699, 0.4235, 0.5355], ["H", "2i", 0.3156, 0.8423, 0.0792], ["H", "2i", 0.3577, 0.886, 0.755], ["H", "2i", 0.3882, 0.309, 0.3904], ["H", "2i", 0.3992, 0.938, 0.5886], ["H", "2i", 0.4126, 0.2211, 0.8292], ["O", "2i", 0.0554, 0.2035, 0.6494], ["O", "2i", 0.1507, 0.0739, 0.8631], ["O", "2i", 0.3166, 0.199, 0.549], ["N", "2i", 0.1507, 0.2382, 0.984], ["S", "2i", 0.2368, 0.5348, 0.2397], ["S", "2i", 0.4793, 0.6397, 0.8757]], "relaxed_in": "r²SCAN+rVV10", "starting_structure": "a measured one from the Crystallography Open Database"}, "values": {"band_gap_eV": 3.61, "gap_type": "indirect", "valence_top_at": "zone-boundary point k = (0.5, −0.5, 0.5)", "conduction_bottom_at": "zone-boundary point k = (0.5, 0, −0.5)", "least_direct_gap_eV": 3.65, "least_direct_gap_at": "zone-boundary point k = (0.5, −0.5, 0.5)", "band_gap_with_spin_orbit_eV": 3.61}, "ground_state": {"method": "r²SCAN+rVV10", "program": "dft", "energy_above_hull_meV_per_atom": 277, "band_gap_eV": 2.91, "magnetic_order": "none"}, "notes_on_the_results": {"notes": ["Spin–orbit coupling doesn't change the gap in r²SCAN on this structure, and so is taken not to change HSE06's.", "The remaining notes are on the crystal's structure and ground state.", "Its volume ends 8% smaller than in the measured structure from which it began. The calculation leaves out thermal and zero-point expansion."]}, "run_times": {"this_property": ["HSE06 single point with band energies (50 atoms, 3×3×3 k-mesh, bands at 8 k-points): 39 s on 32 vCPUs (AMD EPYC).", "r²SCAN single point, 2 runs (50 atoms): 10 s (3×3×3 k-mesh) and 14 s (80 k-points) on 16 vCPUs (AMD EPYC).", "r²SCAN single point with band energies, 2 runs (50 atoms, 3×3×3 k-mesh): 16 s (bands at 61 k-points) and 22 s (bands at 108 k-points) on 16 vCPUs (AMD EPYC).", "r²SCAN+SOC single point with band energies (50 atoms, 3×3×3 k-mesh, with a search for the band edges over many further k-points): 23 s on 16 vCPUs (AMD EPYC).", "Together these used 43 vCPU-minutes.", "Of these, the runs added for a study of the band edges with spin–orbit coupling (methods run: r²SCAN, r²SCAN+SOC) used 23 vCPU-minutes.", "A calculation may also rest on runs that weren't added for it."]}}